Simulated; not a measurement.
{"material": "amorphous Sr₀.₈Mg₀.₂O₁ on GaN", "family": "amorphous insulators on GaN and silicon carbide", "design": {"channel": "GaN", "host": "Sr", "guest": "Mg", "share": 0.2, "nitrogen": 0}, "what": "one periodic stack of amorphous Sr₀.₈Mg₀.₂O₁ and GaN(0001), with two interfaces", "formula": "Ga120Mg11Sr44H18N120O64", "method": "Quenched from the melt with the learned potential PET-MAD, and partly relaxed in r²SCAN with the channel's inner planes held. The barriers use this stack's line-up, HSE06 edges for the channel, and dielectric-dependent PBE0 edges for the vibrating glass. The channel is two mirrored halves, whose backs are capped with hydrogen and face each other across a gap.", "check_against_measurements": {"summary": "Barriers for holes were compared with 18 photoemission values from three groups, mostly of simple oxides on GaN. A change of insulator within one group's values was 0.63 eV off, against 1.03 eV for predicting no change, but among the metal oxides alone it was hardly better than predicting no change. Barriers for electrons failed the same check (1.6 eV off, no better than no change), and oxynitrides, the interface's own dipole and the other properties are unchecked.", "properties": {"barrier for holes": {"bar": "missed, with an error in a change of 0.63 eV, where 0.5 was allowed and predicting no change gives 1.03", "least_change_taken_as_resolved": "0.65 eV"}}, "failed": {"barrier for electrons": "an error in a change of 1.63 eV, against a bar of 0.50 and 1.60 for predicting no change"}}, "known_limit": "Against 12 measured cases on GaN and SiC, ten of this method's conduction edges were within about 0.8 eV, as often high as low. MgO's was about 3 eV too low, and that of an oxide of Al and Ti 1.5 eV too high. So a change in the barrier for electrons between insulators was no better than predicting none.", "caveats": ["By our own rule, a cell is partly crystallised if its cations' strongest Bragg peak is over half a perfect crystal's. Glassy ones have 0.15 to 0.4 of it, and some lie between.", "The hybrid's gaps of these glasses can miss those of real films by about 2 eV either way. Silica's is 9.9 eV against a measured 8.9 (Afanas'ev and Stesmans, 2000), and MgO's barriers on GaN are 2.3 eV for holes and 0.1 for electrons, against a measured 1.2 and 2.8 (Supardan and colleagues, 2019)."], "quench_ps": 13.8, "partly_crystallised": false, "strongest_bragg_peak_of_the_cations": 0.232, "barriers_ev": {"electrons": 1.053, "holes": 0.375}, "r2scan_gap_at_one_k_point_ev": 1.511, "largest_force_left_ev_angstrom": 0.052, "structure_from_learned_potential": {"lattice_angstrom": [[9.567, 5.524, 0.0], [-9.567, 5.524, 0.0], [0.0, 0.0, 51.386]], "sites_fractional": [["Ga", 0.0069, 0.5041, 0.5495], ["Ga", 0.1711, 0.8435, 0.5481], ["Ga", 0.9985, 0.0, 0.5452], ["Ga", 0.1854, 0.3271, 0.5445], ["Ga", 0.3389, 0.6676, 0.5477], ["Ga", 0.3312, 0.184, 0.5435], ["Ga", 0.503, 0.4986, 0.5373], ["Ga", 0.6713, 0.8305, 0.5438], ["Ga", 0.5036, 0.0025, 0.5465], ["Ga", 0.666, 0.3307, 0.5498], ["Ga", 0.8385, 0.6663, 0.5483], ["Ga", 0.8378, 0.1654, 0.5473], ["N", 0.1732, 0.6736, 0.5358], ["N", 0.338, 0.0122, 0.5351], ["N", 0.1599, 0.1585, 0.5301], ["N", 0.3368, 0.5036, 0.5324], ["N", 0.5016, 0.8336, 0.5336], ["N", 0.5081, 0.3344, 0.5319], ["N", 0.6729, 0.6637, 0.5324], ["N", 0.8335, 0.0005, 0.5324], ["N", 0.6719, 0.1695, 0.5348], ["N", 0.8356, 0.496, 0.5358], ["N", 0.0017, 0.8327, 0.5339], ["N", 0.013, 0.3358, 0.5365], ["Ga", 0.1669, 0.6676, 0.4968], ["Ga", 0.3335, 0.0007, 0.4962], ["Ga", 0.165, 0.1651, 0.4935], ["Ga", 0.3316, 0.5011, 0.4942], ["Ga", 0.4997, 0.8334, 0.4957], ["Ga", 0.5019, 0.3312, 0.494], ["Ga", 0.6703, 0.6686, 0.4943], ["Ga", 0.8341, 0.0012, 0.4951], ["Ga", 0.6676, 0.1674, 0.4964], ["Ga", 0.8333, 0.4991, 0.4971], ["Ga", 0.0005, 0.8332, 0.496], ["Ga", 0.0011, 0.3338, 0.4968], ["N", 0.0, 0.5, 0.483], ["N", 0.1667, 0.8333, 0.483], ["N", 0.0, 0.0, 0.483], ["N", 0.1667, 0.3333, 0.483], ["N", 0.3333, 0.6667, 0.483], ["N", 0.3333, 0.1667, 0.483], ["N", 0.5, 0.5, 0.483], ["N", 0.6667, 0.8333, 0.483], ["N", 0.5, 0.0, 0.483], ["N", 0.6667, 0.3333, 0.483], ["N", 0.8333, 0.6667, 0.483], ["N", 0.8333, 0.1667, 0.483], ["Ga", 0.0, 0.5, 0.4449], ["Ga", 0.1667, 0.8333, 0.4449], ["Ga", 0.0, 0.0, 0.4449], ["Ga", 0.1667, 0.3333, 0.4449], ["Ga", 0.3333, 0.6667, 0.4449], ["Ga", 0.3333, 0.1667, 0.4449], ["Ga", 0.5, 0.5, 0.4449], ["Ga", 0.6667, 0.8333, 0.4449], ["Ga", 0.5, 0.0, 0.4449], ["Ga", 0.6667, 0.3333, 0.4449], ["Ga", 0.8333, 0.6667, 0.4449], ["Ga", 0.8333, 0.1667, 0.4449], ["N", 0.1667, 0.6667, 0.4325], ["N", 0.3333, 1.0, 0.4325], ["N", 0.1667, 0.1667, 0.4325], ["N", 0.3333, 0.5, 0.4325], ["N", 0.5, 0.8333, 0.4325], ["N", 0.5, 0.3333, 0.4325], ["N", 0.6667, 0.6667, 0.4325], ["N", 0.8333, 1.0, 0.4325], ["N", 0.6667, 0.1667, 0.4325], ["N", 0.8333, 0.5, 0.4325], ["N", 0.0, 0.8333, 0.4325], ["N", 1.0, 0.3333, 0.4325], ["Ga", 0.1667, 0.6667, 0.3944], ["Ga", 0.3333, 1.0, 0.3944], ["Ga", 0.1667, 0.1667, 0.3944], ["Ga", 0.3333, 0.5, 0.3944], ["Ga", 0.5, 0.8333, 0.3944], ["Ga", 0.5, 0.3333, 0.3944], ["Ga", 0.6667, 0.6667, 0.3944], ["Ga", 0.8333, 1.0, 0.3944], ["Ga", 0.6667, 0.1667, 0.3944], ["Ga", 0.8333, 0.5, 0.3944], ["Ga", 0.0, 0.8333, 0.3944], ["Ga", 1.0, 0.3333, 0.3944], ["N", 0.0, 0.5, 0.3819], ["N", 0.1667, 0.8333, 0.3819], ["N", 0.0, 0.0, 0.3819], ["N", 0.1667, 0.3333, 0.3819], ["N", 0.3333, 0.6667, 0.3819], ["N", 0.3333, 0.1667, 0.3819], ["N", 0.5, 0.5, 0.3819], ["N", 0.6667, 0.8333, 0.3819], ["N", 0.5, 0.0, 0.3819], ["N", 0.6667, 0.3333, 0.3819], ["N", 0.8333, 0.6667, 0.3819], ["N", 0.8333, 0.1667, 0.3819], ["Ga", 0.0, 0.5, 0.3438], ["Ga", 0.1667, 0.8333, 0.3438], ["Ga", 0.0, 0.0, 0.3438], ["Ga", 0.1667, 0.3333, 0.3438], ["Ga", 0.3333, 0.6667, 0.3438], ["Ga", 0.3333, 0.1667, 0.3438], ["Ga", 0.5, 0.5, 0.3438], ["Ga", 0.6667, 0.8333, 0.3438], ["Ga", 0.5, 0.0, 0.3438], ["Ga", 0.6667, 0.3333, 0.3438], ["Ga", 0.8333, 0.6667, 0.3438], ["Ga", 0.8333, 0.1667, 0.3438], ["N", 0.1667, 0.6667, 0.3314], ["N", 0.3333, 1.0, 0.3314], ["N", 0.1667, 0.1667, 0.3314], ["N", 0.3333, 0.5, 0.3314], ["N", 0.5, 0.8333, 0.3314], ["N", 0.5, 0.3333, 0.3314], ["N", 0.6667, 0.6667, 0.3314], ["N", 0.8333, 1.0, 0.3314], ["N", 0.6667, 0.1667, 0.3314], ["N", 0.8333, 0.5, 0.3314], ["N", 0.0, 0.8333, 0.3314], ["N", 1.0, 0.3333, 0.3314], ["H", 0.3333, 1.0, 0.3115], ["H", 0.1667, 0.1667, 0.3115], ["H", 0.3333, 0.5, 0.3115], ["H", 0.5, 0.8333, 0.3115], ["H", 0.6667, 0.6667, 0.3115], ["H", 0.6667, 0.1667, 0.3115], ["H", 0.8333, 0.5, 0.3115], ["H", 0.0, 0.8333, 0.3115], ["H", 1.0, 0.3333, 0.3115], ["Ga", 0.9975, 0.5071, 0.9971], ["Ga", 0.1707, 0.8317, 0.9975], ["Ga", 0.9912, 0.9914, 0.9994], ["Ga", 0.1633, 0.3335, 0.0074], ["Ga", 0.3199, 0.6504, 0.9978], ["Ga", 0.3274, 0.1712, 0.997], ["Ga", 0.5094, 0.5016, 0.9981], ["Ga", 0.6611, 0.8426, 0.9982], ["Ga", 0.5002, 0.9974, 0.009], ["Ga", 0.6587, 0.3215, 0.9966], ["Ga", 0.8303, 0.6657, 0.0066], ["Ga", 0.8412, 0.1706, 0.9986], ["N", 0.1646, 0.6665, 0.012], ["N", 0.3326, 0.0045, 0.0115], ["N", 0.1588, 0.1617, 0.0126], ["N", 0.3386, 0.4963, 0.0126], ["N", 0.4863, 0.8216, 0.013], ["N", 0.4974, 0.3291, 0.0113], ["N", 0.6672, 0.6761, 0.0125], ["N", 0.8313, 0.0004, 0.0126], ["N", 0.6712, 0.1645, 0.013], ["N", 0.8238, 0.4929, 0.0116], ["N", 0.0039, 0.8297, 0.0128], ["N", 0.0009, 0.344, 0.0132], ["Ga", 0.1665, 0.6666, 0.0497], ["Ga", 0.3303, 0.0006, 0.0506], ["Ga", 0.166, 0.1644, 0.0509], ["Ga", 0.3363, 0.5017, 0.0509], ["Ga", 0.4984, 0.829, 0.0512], ["Ga", 0.4999, 0.3326, 0.0493], ["Ga", 0.6651, 0.668, 0.0508], ["Ga", 0.8329, 0.0001, 0.0501], ["Ga", 0.6702, 0.1694, 0.0511], ["Ga", 0.8323, 0.497, 0.0503], ["Ga", 0.0022, 0.8342, 0.051], ["Ga", 0.9983, 0.3349, 0.0511], ["N", 0.0, 0.5, 0.063], ["N", 0.1667, 0.8333, 0.063], ["N", 0.0, 0.0, 0.063], ["N", 0.1667, 0.3333, 0.063], ["N", 0.3333, 0.6667, 0.063], ["N", 0.3333, 0.1667, 0.063], ["N", 0.5, 0.5, 0.063], ["N", 0.6667, 0.8333, 0.063], ["N", 0.5, 0.0, 0.063], ["N", 0.6667, 0.3333, 0.063], ["N", 0.8333, 0.6667, 0.063], ["N", 0.8333, 0.1667, 0.063], ["Ga", 0.0, 0.5, 0.1011], ["Ga", 0.1667, 0.8333, 0.1011], ["Ga", 0.0, 0.0, 0.1011], ["Ga", 0.1667, 0.3333, 0.1011], ["Ga", 0.3333, 0.6667, 0.1011], ["Ga", 0.3333, 0.1667, 0.1011], ["Ga", 0.5, 0.5, 0.1011], ["Ga", 0.6667, 0.8333, 0.1011], ["Ga", 0.5, 0.0, 0.1011], ["Ga", 0.6667, 0.3333, 0.1011], ["Ga", 0.8333, 0.6667, 0.1011], ["Ga", 0.8333, 0.1667, 0.1011], ["N", 0.1667, 0.6667, 0.1135], ["N", 0.3333, 1.0, 0.1135], ["N", 0.1667, 0.1667, 0.1135], ["N", 0.3333, 0.5, 0.1135], ["N", 0.5, 0.8333, 0.1135], ["N", 0.5, 0.3333, 0.1135], ["N", 0.6667, 0.6667, 0.1135], ["N", 0.8333, 1.0, 0.1135], ["N", 0.6667, 0.1667, 0.1135], ["N", 0.8333, 0.5, 0.1135], ["N", 0.0, 0.8333, 0.1135], ["N", 1.0, 0.3333, 0.1135], ["Ga", 0.1667, 0.6667, 0.1516], ["Ga", 0.3333, 1.0, 0.1516], ["Ga", 0.1667, 0.1667, 0.1516], ["Ga", 0.3333, 0.5, 0.1516], ["Ga", 0.5, 0.8333, 0.1516], ["Ga", 0.5, 0.3333, 0.1516], ["Ga", 0.6667, 0.6667, 0.1516], ["Ga", 0.8333, 1.0, 0.1516], ["Ga", 0.6667, 0.1667, 0.1516], ["Ga", 0.8333, 0.5, 0.1516], ["Ga", 0.0, 0.8333, 0.1516], ["Ga", 1.0, 0.3333, 0.1516], ["N", 0.0, 0.5, 0.1641], ["N", 0.1667, 0.8333, 0.1641], ["N", 0.0, 0.0, 0.1641], ["N", 0.1667, 0.3333, 0.1641], ["N", 0.3333, 0.6667, 0.1641], ["N", 0.3333, 0.1667, 0.1641], ["N", 0.5, 0.5, 0.1641], ["N", 0.6667, 0.8333, 0.1641], ["N", 0.5, 0.0, 0.1641], ["N", 0.6667, 0.3333, 0.1641], ["N", 0.8333, 0.6667, 0.1641], ["N", 0.8333, 0.1667, 0.1641], ["Ga", 0.0, 0.5, 0.2022], ["Ga", 0.1667, 0.8333, 0.2022], ["Ga", 0.0, 0.0, 0.2022], ["Ga", 0.1667, 0.3333, 0.2022], ["Ga", 0.3333, 0.6667, 0.2022], ["Ga", 0.3333, 0.1667, 0.2022], ["Ga", 0.5, 0.5, 0.2022], ["Ga", 0.6667, 0.8333, 0.2022], ["Ga", 0.5, 0.0, 0.2022], ["Ga", 0.6667, 0.3333, 0.2022], ["Ga", 0.8333, 0.6667, 0.2022], ["Ga", 0.8333, 0.1667, 0.2022], ["N", 0.1667, 0.6667, 0.2146], ["N", 0.3333, 1.0, 0.2146], ["N", 0.1667, 0.1667, 0.2146], ["N", 0.3333, 0.5, 0.2146], ["N", 0.5, 0.8333, 0.2146], ["N", 0.5, 0.3333, 0.2146], ["N", 0.6667, 0.6667, 0.2146], ["N", 0.8333, 1.0, 0.2146], ["N", 0.6667, 0.1667, 0.2146], ["N", 0.8333, 0.5, 0.2146], ["N", 0.0, 0.8333, 0.2146], ["N", 1.0, 0.3333, 0.2146], ["H", 0.3333, 1.0, 0.2345], ["H", 0.1667, 0.1667, 0.2345], ["H", 0.3333, 0.5, 0.2345], ["H", 0.5, 0.8333, 0.2345], ["H", 0.6667, 0.6667, 0.2345], ["H", 0.6667, 0.1667, 0.2345], ["H", 0.8333, 0.5, 0.2345], ["H", 0.0, 0.8333, 0.2345], ["H", 1.0, 0.3333, 0.2345], ["O", 0.3515, 0.6921, 0.663], ["Sr", 0.714, 0.5048, 0.6846], ["Sr", 0.8865, 0.5388, 0.8696], ["O", 0.0017, 0.018, 0.5804], ["O", 0.9667, 0.9161, 0.6308], ["O", 0.6862, 0.2673, 0.6982], ["O", 0.1958, 0.1881, 0.7414], ["O", 0.0063, 0.078, 0.8525], ["O", 0.0533, 0.9065, 0.9148], ["O", 0.6506, 0.9224, 0.6228], ["O", 0.6463, 0.9136, 0.6785], ["Sr", 0.5651, 0.1879, 0.8708], ["O", 0.3352, 0.297, 0.7897], ["Sr", 0.4547, 0.3837, 0.7324], ["O", 0.8762, 0.7476, 0.844], ["O", 0.5422, 0.6756, 0.844], ["O", 0.9964, 0.1379, 0.6899], ["O", 0.6706, 0.5846, 0.796], ["O", 0.9217, 0.8317, 0.7474], ["Sr", 0.4846, 0.7828, 0.8794], ["Mg", 0.8221, 0.9753, 0.5958], ["O", 0.6107, 0.5293, 0.6409], ["O", 0.3593, 0.7835, 0.9203], ["O", 0.0203, 0.5111, 0.5852], ["Mg", 0.7065, 0.7175, 0.8243], ["Sr", 0.8263, 0.3509, 0.7386], ["O", 0.178, 0.8768, 0.584], ["Sr", 0.6655, 0.0412, 0.8184], ["O", 0.4224, 0.9344, 0.8571], ["Sr", 0.5567, 0.0522, 0.7541], ["O", 0.558, 0.5233, 0.9644], ["O", 0.1773, 0.3959, 0.8311], ["O", 0.9729, 0.2315, 0.9129], ["Sr", 0.4217, 0.0989, 0.6854], ["O", 0.8147, 0.3002, 0.8491], ["O", 0.8521, 0.6803, 0.5834], ["Mg", 0.5316, 0.8364, 0.5921], ["Sr", 0.3946, 0.5297, 0.8088], ["O", 0.6827, 0.8136, 0.9053], ["O", 0.3088, 0.2984, 0.5708], ["O", 0.46, 0.0337, 0.6412], ["Sr", 0.4069, 0.4901, 0.667], ["O", 0.6212, 0.3112, 0.5851], ["O", 0.5851, 0.2928, 0.7532], ["Mg", 0.2227, 0.3413, 0.7642], ["O", 0.3503, 0.2782, 0.6897], ["O", 0.4802, 0.3137, 0.8466], ["O", 0.7746, 0.1843, 0.783], ["O", 0.1238, 0.9631, 0.8075], ["Sr", 0.8017, 0.165, 0.6762], ["O", 0.9745, 0.9441, 0.9655], ["Mg", 0.0005, 0.8585, 0.5965], ["Sr", 0.2468, 0.884, 0.8951], ["Sr", 0.8279, 0.5107, 0.6131], ["Sr", 0.5021, 0.328, 0.9339], ["O", 0.6766, 0.8109, 0.5786], ["O", 0.0176, 0.5543, 0.7148], ["Sr", 0.6496, 0.7051, 0.7577], ["Sr", 0.2398, 0.2082, 0.8324], ["Sr", 0.9002, 0.0693, 0.766], ["O", 0.2881, 0.1715, 0.9622], ["Sr", 0.1808, 0.3351, 0.939], ["Sr", 0.4744, 0.7731, 0.7095], ["Sr", 0.8272, 0.8946, 0.7072], ["Sr", 0.2706, 0.0685, 0.7697], ["Sr", 0.9878, 0.3899, 0.8059], ["O", 0.3781, 0.447, 0.9114], ["O", 0.8388, 0.1516, 0.5831], ["O", 0.365, 0.6541, 0.5836], ["O", 0.9025, 0.3237, 0.6388], ["O", 0.9872, 0.5469, 0.9628], ["O", 0.5825, 0.6076, 0.7084], ["O", 0.0953, 0.6418, 0.7926], ["O", 0.8772, 0.7429, 0.6818], ["O", 0.4537, 0.0309, 0.7959], ["Sr", 0.9351, 0.728, 0.7884], ["O", 0.7151, 0.4701, 0.9021], ["Sr", 0.5732, 0.3286, 0.7998], ["Sr", 0.3743, 0.0928, 0.601], ["O", 0.9024, 0.2063, 0.9656], ["Mg", 0.9605, 0.9408, 0.8262], ["Mg", 0.5064, 0.8832, 0.6513], ["O", 0.2543, 0.3692, 0.6302], ["Sr", 0.4711, 0.9901, 0.9473], ["O", 0.444, 0.1026, 0.9116], ["Mg", 0.1793, 0.6678, 0.9415], ["Sr", 0.8929, 0.6707, 0.9339], ["Sr", 0.0736, 0.797, 0.7163], ["Mg", 0.1654, 0.1494, 0.7052], ["Sr", 0.0127, 0.2812, 0.8681], ["O", 0.3318, 0.8843, 0.7297], ["O", 0.6794, 0.9231, 0.7411], ["Sr", 0.8395, 0.0065, 0.9377], ["Sr", 0.6809, 0.1582, 0.6133], ["Sr", 0.0863, 0.5352, 0.6694], ["O", 0.4899, 0.9814, 0.5822], ["Sr", 0.4538, 0.4877, 0.602], ["Sr", 0.5386, 0.5043, 0.8763], ["Sr", 0.2698, 0.8585, 0.8192], ["Mg", 0.0307, 0.8289, 0.6578], ["Sr", 0.1876, 0.6045, 0.7521], ["O", 0.3758, 0.5469, 0.7586], ["Sr", 0.1213, 0.143, 0.6513], ["Sr", 0.8569, 0.3457, 0.9347], ["O", 0.6416, 0.2665, 0.9629], ["O", 0.7965, 0.9021, 0.8049], ["Sr", 0.8954, 0.8922, 0.8823], ["O", 0.2045, 0.8505, 0.9619], ["O", 0.272, 0.5833, 0.9644], ["O", 0.63, 0.8849, 0.9655], ["O", 0.1601, 0.985, 0.6822], ["Sr", 0.0539, 0.3314, 0.6035], ["Mg", 0.147, 0.9855, 0.9478], ["Sr", 0.207, 0.7093, 0.6086], ["Sr", 0.7305, 0.7818, 0.6478], ["O", 0.0375, 0.674, 0.6409], ["O", 0.0436, 0.6176, 0.9084], ["O", 0.0548, 0.3526, 0.7636], ["Sr", 0.4967, 0.6685, 0.9382]]}, "structure_after_r2scan": {"lattice_angstrom": [[9.567, 5.524, 0.0], [-9.567, 5.524, 0.0], [0.0, 0.0, 51.386]], "sites_fractional": [["Ga", 0.0049, 0.5043, 0.5493], ["Ga", 0.1684, 0.8415, 0.5482], ["Ga", 0.9992, 0.9983, 0.5455], ["Ga", 0.1837, 0.327, 0.5447], ["Ga", 0.3365, 0.6668, 0.5474], ["Ga", 0.3313, 0.1837, 0.543], ["Ga", 0.4997, 0.4956, 0.539], ["Ga", 0.6709, 0.8301, 0.5444], ["Ga", 0.5011, 0.0019, 0.5464], ["Ga", 0.6649, 0.33, 0.5492], ["Ga", 0.8363, 0.6655, 0.5478], ["Ga", 0.8359, 0.1614, 0.548], ["N", 0.1715, 0.6728, 0.5355], ["N", 0.3354, 0.0108, 0.5349], ["N", 0.1595, 0.1588, 0.5302], ["N", 0.3354, 0.5029, 0.5324], ["N", 0.5009, 0.8333, 0.5337], ["N", 0.5075, 0.3339, 0.5316], ["N", 0.6692, 0.6619, 0.5327], ["N", 0.8339, 0.9991, 0.5327], ["N", 0.6715, 0.168, 0.5348], ["N", 0.8344, 0.4956, 0.5354], ["N", 0.0006, 0.8314, 0.5335], ["N", 0.0104, 0.3342, 0.5369], ["Ga", 0.1668, 0.6677, 0.4968], ["Ga", 0.333, 0.0006, 0.4962], ["Ga", 0.1648, 0.165, 0.4937], ["Ga", 0.332, 0.5011, 0.4944], ["Ga", 0.4999, 0.8334, 0.4959], ["Ga", 0.5021, 0.332, 0.4941], ["Ga", 0.6694, 0.6678, 0.4948], ["Ga", 0.8341, 0.001, 0.4954], ["Ga", 0.6678, 0.1673, 0.4966], ["Ga", 0.8332, 0.4991, 0.497], ["Ga", 0.0003, 0.8331, 0.496], ["Ga", 0.0008, 0.3335, 0.4971], ["N", 0.0, 0.5, 0.483], ["N", 0.1667, 0.8333, 0.483], ["N", 0.0, 0.0, 0.483], ["N", 0.1667, 0.3333, 0.483], ["N", 0.3333, 0.6667, 0.483], ["N", 0.3333, 0.1667, 0.483], ["N", 0.5, 0.5, 0.483], ["N", 0.6667, 0.8333, 0.483], ["N", 0.5, 0.0, 0.483], ["N", 0.6667, 0.3333, 0.483], ["N", 0.8333, 0.6667, 0.483], ["N", 0.8333, 0.1667, 0.483], ["Ga", 0.0, 0.5, 0.4449], ["Ga", 0.1667, 0.8333, 0.4449], ["Ga", 0.0, 0.0, 0.4449], ["Ga", 0.1667, 0.3333, 0.4449], ["Ga", 0.3333, 0.6667, 0.4449], ["Ga", 0.3333, 0.1667, 0.4449], ["Ga", 0.5, 0.5, 0.4449], ["Ga", 0.6667, 0.8333, 0.4449], ["Ga", 0.5, 0.0, 0.4449], ["Ga", 0.6667, 0.3333, 0.4449], ["Ga", 0.8333, 0.6667, 0.4449], ["Ga", 0.8333, 0.1667, 0.4449], ["N", 0.1667, 0.6667, 0.4325], ["N", 0.3333, 1.0, 0.4325], ["N", 0.1667, 0.1667, 0.4325], ["N", 0.3333, 0.5, 0.4325], ["N", 0.5, 0.8333, 0.4325], ["N", 0.5, 0.3333, 0.4325], ["N", 0.6667, 0.6667, 0.4325], ["N", 0.8333, 1.0, 0.4325], ["N", 0.6667, 0.1667, 0.4325], ["N", 0.8333, 0.5, 0.4325], ["N", 0.0, 0.8333, 0.4325], ["N", 1.0, 0.3333, 0.4325], ["Ga", 0.1667, 0.6667, 0.3944], ["Ga", 0.3333, 1.0, 0.3944], ["Ga", 0.1667, 0.1667, 0.3944], ["Ga", 0.3333, 0.5, 0.3944], ["Ga", 0.5, 0.8333, 0.3944], ["Ga", 0.5, 0.3333, 0.3944], ["Ga", 0.6667, 0.6667, 0.3944], ["Ga", 0.8333, 1.0, 0.3944], ["Ga", 0.6667, 0.1667, 0.3944], ["Ga", 0.8333, 0.5, 0.3944], ["Ga", 0.0, 0.8333, 0.3944], ["Ga", 1.0, 0.3333, 0.3944], ["N", 0.0, 0.5, 0.3819], ["N", 0.1667, 0.8333, 0.3819], ["N", 0.0, 0.0, 0.3819], ["N", 0.1667, 0.3333, 0.3819], ["N", 0.3333, 0.6667, 0.3819], ["N", 0.3333, 0.1667, 0.3819], ["N", 0.5, 0.5, 0.3819], ["N", 0.6667, 0.8333, 0.3819], ["N", 0.5, 0.0, 0.3819], ["N", 0.6667, 0.3333, 0.3819], ["N", 0.8333, 0.6667, 0.3819], ["N", 0.8333, 0.1667, 0.3819], ["Ga", 0.0, 0.5, 0.3438], ["Ga", 0.1667, 0.8333, 0.3438], ["Ga", 0.0, 0.0, 0.3438], ["Ga", 0.1667, 0.3333, 0.3438], ["Ga", 0.3333, 0.6667, 0.3438], ["Ga", 0.3333, 0.1667, 0.3438], ["Ga", 0.5, 0.5, 0.3438], ["Ga", 0.6667, 0.8333, 0.3438], ["Ga", 0.5, 0.0, 0.3438], ["Ga", 0.6667, 0.3333, 0.3438], ["Ga", 0.8333, 0.6667, 0.3438], ["Ga", 0.8333, 0.1667, 0.3438], ["N", 0.1667, 0.6667, 0.3314], ["N", 0.3333, 1.0, 0.3314], ["N", 0.1667, 0.1667, 0.3314], ["N", 0.3333, 0.5, 0.3314], ["N", 0.5, 0.8333, 0.3314], ["N", 0.5, 0.3333, 0.3314], ["N", 0.6667, 0.6667, 0.3314], ["N", 0.8333, 1.0, 0.3314], ["N", 0.6667, 0.1667, 0.3314], ["N", 0.8333, 0.5, 0.3314], ["N", 0.0, 0.8333, 0.3314], ["N", 1.0, 0.3333, 0.3314], ["H", 0.3333, 1.0, 0.3115], ["H", 0.1667, 0.1667, 0.3115], ["H", 0.3333, 0.5, 0.3115], ["H", 0.5, 0.8333, 0.3115], ["H", 0.6667, 0.6667, 0.3115], ["H", 0.6667, 0.1667, 0.3115], ["H", 0.8333, 0.5, 0.3115], ["H", 0.0, 0.8333, 0.3115], ["H", 1.0, 0.3333, 0.3115], ["Ga", 0.9961, 0.5079, 0.9968], ["Ga", 0.1688, 0.8326, 0.9976], ["Ga", 0.989, 0.992, 0.9996], ["Ga", 0.1629, 0.3344, 0.0067], ["Ga", 0.318, 0.6516, 0.9978], ["Ga", 0.3257, 0.1717, 0.9971], ["Ga", 0.5106, 0.5046, 0.9977], ["Ga", 0.6597, 0.8437, 0.9982], ["Ga", 0.5005, 0.998, 0.008], ["Ga", 0.6568, 0.3222, 0.9966], ["Ga", 0.8292, 0.6666, 0.0058], ["Ga", 0.8403, 0.1725, 0.9985], ["N", 0.1629, 0.6673, 0.0121], ["N", 0.3327, 0.0053, 0.0113], ["N", 0.1573, 0.1624, 0.0126], ["N", 0.3381, 0.4976, 0.0122], ["N", 0.4849, 0.8221, 0.0132], ["N", 0.4962, 0.331, 0.0112], ["N", 0.6672, 0.6779, 0.0126], ["N", 0.8296, 0.002, 0.0127], ["N", 0.6701, 0.1657, 0.0129], ["N", 0.8225, 0.4937, 0.0116], ["N", 0.0026, 0.8308, 0.0128], ["N", 0.001, 0.3451, 0.0131], ["Ga", 0.1661, 0.6666, 0.0496], ["Ga", 0.3307, 0.0007, 0.0503], ["Ga", 0.1657, 0.1647, 0.0508], ["Ga", 0.3362, 0.5017, 0.0505], ["Ga", 0.4981, 0.8293, 0.051], ["Ga", 0.4997, 0.333, 0.0492], ["Ga", 0.6653, 0.6684, 0.0506], ["Ga", 0.8326, 0.0003, 0.05], ["Ga", 0.6698, 0.1693, 0.0508], ["Ga", 0.8321, 0.4973, 0.0501], ["Ga", 0.0018, 0.834, 0.0507], ["Ga", 0.9984, 0.3352, 0.0508], ["N", 0.0, 0.5, 0.063], ["N", 0.1667, 0.8333, 0.063], ["N", 0.0, 0.0, 0.063], ["N", 0.1667, 0.3333, 0.063], ["N", 0.3333, 0.6667, 0.063], ["N", 0.3333, 0.1667, 0.063], ["N", 0.5, 0.5, 0.063], ["N", 0.6667, 0.8333, 0.063], ["N", 0.5, 0.0, 0.063], ["N", 0.6667, 0.3333, 0.063], ["N", 0.8333, 0.6667, 0.063], ["N", 0.8333, 0.1667, 0.063], ["Ga", 0.0, 0.5, 0.1011], ["Ga", 0.1667, 0.8333, 0.1011], ["Ga", 0.0, 0.0, 0.1011], ["Ga", 0.1667, 0.3333, 0.1011], ["Ga", 0.3333, 0.6667, 0.1011], ["Ga", 0.3333, 0.1667, 0.1011], ["Ga", 0.5, 0.5, 0.1011], ["Ga", 0.6667, 0.8333, 0.1011], ["Ga", 0.5, 0.0, 0.1011], ["Ga", 0.6667, 0.3333, 0.1011], ["Ga", 0.8333, 0.6667, 0.1011], ["Ga", 0.8333, 0.1667, 0.1011], ["N", 0.1667, 0.6667, 0.1135], ["N", 0.3333, 1.0, 0.1135], ["N", 0.1667, 0.1667, 0.1135], ["N", 0.3333, 0.5, 0.1135], ["N", 0.5, 0.8333, 0.1135], ["N", 0.5, 0.3333, 0.1135], ["N", 0.6667, 0.6667, 0.1135], ["N", 0.8333, 1.0, 0.1135], ["N", 0.6667, 0.1667, 0.1135], ["N", 0.8333, 0.5, 0.1135], ["N", 0.0, 0.8333, 0.1135], ["N", 1.0, 0.3333, 0.1135], ["Ga", 0.1667, 0.6667, 0.1516], ["Ga", 0.3333, 1.0, 0.1516], ["Ga", 0.1667, 0.1667, 0.1516], ["Ga", 0.3333, 0.5, 0.1516], ["Ga", 0.5, 0.8333, 0.1516], ["Ga", 0.5, 0.3333, 0.1516], ["Ga", 0.6667, 0.6667, 0.1516], ["Ga", 0.8333, 1.0, 0.1516], ["Ga", 0.6667, 0.1667, 0.1516], ["Ga", 0.8333, 0.5, 0.1516], ["Ga", 0.0, 0.8333, 0.1516], ["Ga", 1.0, 0.3333, 0.1516], ["N", 0.0, 0.5, 0.1641], ["N", 0.1667, 0.8333, 0.1641], ["N", 0.0, 0.0, 0.1641], ["N", 0.1667, 0.3333, 0.1641], ["N", 0.3333, 0.6667, 0.1641], ["N", 0.3333, 0.1667, 0.1641], ["N", 0.5, 0.5, 0.1641], ["N", 0.6667, 0.8333, 0.1641], ["N", 0.5, 0.0, 0.1641], ["N", 0.6667, 0.3333, 0.1641], ["N", 0.8333, 0.6667, 0.1641], ["N", 0.8333, 0.1667, 0.1641], ["Ga", 0.0, 0.5, 0.2022], ["Ga", 0.1667, 0.8333, 0.2022], ["Ga", 0.0, 0.0, 0.2022], ["Ga", 0.1667, 0.3333, 0.2022], ["Ga", 0.3333, 0.6667, 0.2022], ["Ga", 0.3333, 0.1667, 0.2022], ["Ga", 0.5, 0.5, 0.2022], ["Ga", 0.6667, 0.8333, 0.2022], ["Ga", 0.5, 0.0, 0.2022], ["Ga", 0.6667, 0.3333, 0.2022], ["Ga", 0.8333, 0.6667, 0.2022], ["Ga", 0.8333, 0.1667, 0.2022], ["N", 0.1667, 0.6667, 0.2146], ["N", 0.3333, 1.0, 0.2146], ["N", 0.1667, 0.1667, 0.2146], ["N", 0.3333, 0.5, 0.2146], ["N", 0.5, 0.8333, 0.2146], ["N", 0.5, 0.3333, 0.2146], ["N", 0.6667, 0.6667, 0.2146], ["N", 0.8333, 1.0, 0.2146], ["N", 0.6667, 0.1667, 0.2146], ["N", 0.8333, 0.5, 0.2146], ["N", 0.0, 0.8333, 0.2146], ["N", 1.0, 0.3333, 0.2146], ["H", 0.3333, 1.0, 0.2345], ["H", 0.1667, 0.1667, 0.2345], ["H", 0.3333, 0.5, 0.2345], ["H", 0.5, 0.8333, 0.2345], ["H", 0.6667, 0.6667, 0.2345], ["H", 0.6667, 0.1667, 0.2345], ["H", 0.8333, 0.5, 0.2345], ["H", 0.0, 0.8333, 0.2345], ["H", 1.0, 0.3333, 0.2345], ["O", 0.3178, 0.6965, 0.6596], ["Sr", 0.6716, 0.5025, 0.6856], ["Sr", 0.8681, 0.5422, 0.8693], ["O", 0.0069, 0.0122, 0.5806], ["O", 0.9301, 0.9186, 0.6293], ["O", 0.6665, 0.276, 0.6982], ["O", 0.1636, 0.1903, 0.7412], ["O", 0.9834, 0.0764, 0.8532], ["O", 0.0421, 0.9086, 0.9152], ["O", 0.6248, 0.9169, 0.6238], ["O", 0.616, 0.9191, 0.679], ["Sr", 0.5431, 0.1966, 0.87], ["O", 0.3059, 0.2944, 0.7892], ["Sr", 0.4235, 0.3893, 0.7337], ["O", 0.845, 0.7472, 0.8438], ["O", 0.5105, 0.6763, 0.8449], ["O", 0.9676, 0.1349, 0.6889], ["O", 0.6348, 0.5889, 0.7965], ["O", 0.8921, 0.8347, 0.7478], ["Sr", 0.4785, 0.8031, 0.8792], ["Mg", 0.8291, 0.9684, 0.5978], ["O", 0.576, 0.5345, 0.6432], ["O", 0.3486, 0.7868, 0.92], ["O", 0.0146, 0.5137, 0.5849], ["Mg", 0.6745, 0.7216, 0.8248], ["Sr", 0.8076, 0.3662, 0.7382], ["O", 0.1727, 0.8706, 0.584], ["Sr", 0.6283, 0.0427, 0.8172], ["O", 0.4025, 0.9445, 0.8558], ["Sr", 0.534, 0.0705, 0.7525], ["O", 0.5679, 0.5346, 0.9643], ["O", 0.1416, 0.3862, 0.8296], ["O", 0.9581, 0.2332, 0.9122], ["Sr", 0.3951, 0.101, 0.6858], ["O", 0.7879, 0.3046, 0.8486], ["O", 0.845, 0.6769, 0.5827], ["Mg", 0.5266, 0.8373, 0.5917], ["Sr", 0.3653, 0.5252, 0.8096], ["O", 0.6705, 0.8216, 0.9056], ["O", 0.3144, 0.3036, 0.5703], ["O", 0.4439, 0.0419, 0.6408], ["Sr", 0.371, 0.4944, 0.6681], ["O", 0.6199, 0.3101, 0.5843], ["O", 0.5725, 0.3163, 0.7526], ["Mg", 0.1893, 0.3406, 0.7649], ["O", 0.3262, 0.2845, 0.6904], ["O", 0.4551, 0.3216, 0.8463], ["O", 0.7433, 0.19, 0.7828], ["O", 0.0913, 0.9617, 0.8075], ["Sr", 0.777, 0.1702, 0.676], ["O", 0.9646, 0.9423, 0.9657], ["Mg", 0.9936, 0.8462, 0.5981], ["Sr", 0.2324, 0.8862, 0.8951], ["Sr", 0.8184, 0.5063, 0.6122], ["Sr", 0.4936, 0.3319, 0.9339], ["O", 0.6752, 0.8151, 0.5793], ["O", 0.0063, 0.5682, 0.7148], ["Sr", 0.6143, 0.7092, 0.7585], ["Sr", 0.2137, 0.2056, 0.8323], ["Sr", 0.8671, 0.0722, 0.7662], ["O", 0.2827, 0.1715, 0.9625], ["Sr", 0.166, 0.3365, 0.9378], ["Sr", 0.4463, 0.7867, 0.71], ["Sr", 0.7956, 0.8931, 0.7079], ["Sr", 0.2327, 0.0648, 0.7694], ["Sr", 0.9529, 0.3904, 0.8056], ["O", 0.3703, 0.4488, 0.913], ["O", 0.8354, 0.1427, 0.5838], ["O", 0.3596, 0.6545, 0.5832], ["O", 0.8845, 0.3359, 0.6383], ["O", 0.9812, 0.5486, 0.9629], ["O", 0.5492, 0.6166, 0.709], ["O", 0.0627, 0.6439, 0.7924], ["O", 0.8501, 0.7399, 0.6819], ["O", 0.4183, 0.0301, 0.7937], ["Sr", 0.9002, 0.7277, 0.7888], ["O", 0.7001, 0.4739, 0.9021], ["Sr", 0.5457, 0.335, 0.7991], ["Sr", 0.3624, 0.0924, 0.6004], ["O", 0.8997, 0.2115, 0.9655], ["Mg", 0.9297, 0.9428, 0.8261], ["Mg", 0.481, 0.8879, 0.6509], ["O", 0.2336, 0.369, 0.6302], ["Sr", 0.4625, 0.9939, 0.9467], ["O", 0.4318, 0.1051, 0.9114], ["Mg", 0.1703, 0.6709, 0.9414], ["Sr", 0.8795, 0.6717, 0.9339], ["Sr", 0.0504, 0.8061, 0.7162], ["Mg", 0.1382, 0.1535, 0.7049], ["Sr", 0.9832, 0.2778, 0.8668], ["O", 0.3149, 0.9111, 0.7263], ["O", 0.6483, 0.9281, 0.7411], ["Sr", 0.8315, 0.0091, 0.9379], ["Sr", 0.669, 0.1523, 0.6125], ["Sr", 0.0565, 0.552, 0.6689], ["O", 0.4841, 0.9822, 0.5818], ["Sr", 0.4361, 0.4882, 0.6036], ["Sr", 0.5205, 0.5103, 0.8763], ["Sr", 0.2393, 0.8594, 0.8187], ["Mg", 0.9992, 0.8334, 0.6571], ["Sr", 0.1605, 0.6055, 0.7532], ["O", 0.345, 0.547, 0.7601], ["Sr", 0.0973, 0.1439, 0.6507], ["Sr", 0.8468, 0.3489, 0.9343], ["O", 0.6344, 0.2665, 0.9629], ["O", 0.7643, 0.9068, 0.8055], ["Sr", 0.8815, 0.892, 0.8827], ["O", 0.1983, 0.8526, 0.962], ["O", 0.2666, 0.5867, 0.9644], ["O", 0.6243, 0.8879, 0.9659], ["O", 0.1326, 0.9886, 0.6809], ["Sr", 0.0378, 0.3341, 0.6043], ["Mg", 0.1382, 0.986, 0.9481], ["Sr", 0.2047, 0.7094, 0.6102], ["Sr", 0.6985, 0.7822, 0.6495], ["O", 0.0201, 0.696, 0.637], ["O", 0.0306, 0.6211, 0.9082], ["O", 0.0237, 0.3565, 0.7631], ["Sr", 0.4893, 0.6712, 0.938]]}, "definitions": "The barrier for holes is the channel's valence edge less the insulator's, and that for electrons is the insulator's conduction edge less the channel's. By our own rule, the glass's valence edge passes over one filled level for every 20 anions, which in oxides usually puts it 0.2 to 0.7 eV under the highest, and with nitrogen can put it further. Its conduction edge passes over up to as many empty levels that are spread over fewer than ten atoms.", "run_times": ["r²SCAN and HSE06 on the channel's crystal (4 atoms): 11 s on 16 vCPUs (Intel Xeon).", "melt, quench and vibrations of the glass with PET-MAD, 6 runs (110 atoms): 1,701 to 2,383 s each on 4 vCPUs (AMD EPYC).", "r²SCAN relaxation of the glass in the DFT code, 6 runs (110 atoms): 141 to 866 s each on 16 vCPUs (AMD EPYC, Intel Xeon).", "levels of the glass in the DFT code, once with HSE06 and twice with dielectric-dependent PBE0, 6 runs (110 atoms): 374 to 1,524 s each on 16 vCPUs (AMD EPYC, Intel Xeon).", "melt and quench of the insulator on the channel with PET-MAD, 10 runs (287 atoms): 663 to 1,899 s each on 16 vCPUs (AMD EPYC, Intel Xeon).", "r²SCAN relaxation of the stack in the DFT code, 10 runs (377 atoms): 468 to 1,275 s each on 16 vCPUs (AMD EPYC, Intel Xeon)."]}